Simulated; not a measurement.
{"property": "segregation of a dopant, solute or vacancy to a planar fault", "host": "Pt", "host_structure": "fcc", "fault": "coherent twin boundary on (1 1 1)", "guest": "Zn on a site of Pt", "series": ["Guests on sites of Pt at the coherent twin boundary on (1 1 1) in fcc Pt"], "definition": "A segregation energy is that of the cell with the guest at a site, less that with it at the reference, 9.1 Å from the fault's middle. A negative one means that the fault binds the guest.", "method": "r²SCAN, with plane waves and PAW, in a fixed periodic cell of 192 sites, in which the faults lie 18 Å apart and the guest 9.7 Å from its images. The learned potential PET-MAD, which knows no charge, relaxed 15 starts, with the guest or its neighbours pushed off each site. r²SCAN relaxed every atom, from each ideal site, keeping each start's symmetry. The plane waves faded out smoothly about a cutoff of 570 eV, with Gaussian smearing of 0.2 eV, and energies are taken to zero width. It was relaxed on 4×4×1 k-points, and its energy is on 7×7×2. The DFT code's search for lower electronic states ran on each final structure, on the coarser mesh, and included magnetic ones. PBEsol and RPBE repeated the main sites as single points on r²SCAN's structures, at 330 and 330 eV. The structures were scaled by 0.994 for PBEsol and 1.013 for RPBE, which brings the pure host to that functional's own volume. There is no spin–orbit coupling, and no vibration or temperature. Neighbours are listed out to 3.40 Å, or to 1.22 times the nearest one's distance if that is more.", "known_errors": "No segregation energy has been checked directly. The changes that they imply in an intrinsic fault's energy missed their check against four measured alloys of Cu and Ag, with 5 to 10% of solute: all fell, as measured, but the median error was 75% (8 mJ/m²), and the three of Cu fell too far. Wider or longer cells, or denser k-meshes, moved the energies of ten substitutional solutes in nonmagnetic elemental metals by 0.005 eV (5%) on average, and at most by 0.02. Larger cells weren't tried in compounds. A search with three times the starts and no symmetry changed one of 13 cases drawn at random, none of them an interstitial, by over 0.01 eV. That was Ni in TiN, by 0.06, which can leave its site in several directions. A metal's expansion is an estimate, corrected by the finer mesh's stress and a guessed stiffness, and can differ by 0.05 Å from its relaxed structure's.", "segregation_energy_on_the_site_nearest_the_fault's_middle_eV": {"r2SCAN": 0.031, "PBEsol": 0.016, "RPBE": 0.015}, "agreement": "The methods agree on the sign. They span 0.016, or 77% of their mean size.", "lowest_site_near_the_fault": {"height_ang": -4.57, "segregation_energy_eV": {"r2SCAN": -0.017, "PBEsol": -0.011, "RPBE": -0.012}}, "sites": [{"height_ang": 0.0, "segregation_energy_eV": {"r2SCAN": 0.031, "PBEsol": 0.016, "RPBE": 0.015}, "r2SCAN": {"without_the_guest": {"stacking": "hexagonal", "neighbours_ang": "6 Pt at 2.787, 6 Pt at 2.808", "bader_charge_e": -0.01}, "neighbours_ang": "12 Pt at 2.756", "move_off_the_site_ang": 0.0, "bader_charge_e": 0.8, "segregation_on_the_coarser_mesh_eV": 0.032}}, {"height_ang": -2.3, "segregation_energy_eV": {"r2SCAN": -0.014, "PBEsol": -0.019, "RPBE": -0.019}, "r2SCAN": {"without_the_guest": {"stacking": "cubic", "neighbours_ang": "9 Pt at 2.786, 3 Pt at 2.808", "bader_charge_e": 0.0}, "neighbours_ang": "9 Pt at 2.755, 3 Pt at 2.763", "move_off_the_site_ang": 0.04, "bader_charge_e": 0.81, "segregation_on_the_coarser_mesh_eV": -0.011}}, {"height_ang": -4.57, "segregation_energy_eV": {"r2SCAN": -0.017, "PBEsol": -0.011, "RPBE": -0.012}, "r2SCAN": {"without_the_guest": {"stacking": "cubic", "neighbours_ang": "12 Pt at 2.786", "bader_charge_e": 0.0}, "neighbours_ang": "6 Pt at 2.742, 6 Pt at 2.755", "move_off_the_site_ang": 0.0, "bader_charge_e": 0.82, "segregation_on_the_coarser_mesh_eV": -0.023}}, {"height_ang": -6.85, "segregation_energy_eV": {"r2SCAN": -0.003}, "r2SCAN": {"without_the_guest": {"stacking": "cubic", "neighbours_ang": "12 Pt at 2.787", "bader_charge_e": 0.0}, "neighbours_ang": "6 Pt at 2.744, 6 Pt at 2.756", "move_off_the_site_ang": 0.0, "bader_charge_e": 0.81, "segregation_on_the_coarser_mesh_eV": -0.003}}, {"height_ang": -9.12, "role": "the reference", "stands_at_eV": 0.0, "r2SCAN": {"without_the_guest": {"stacking": "cubic", "neighbours_ang": "12 Pt at 2.787", "bader_charge_e": 0.0}, "neighbours_ang": "6 Pt at 2.745, 6 Pt at 2.755", "move_off_the_site_ang": 0.0, "bader_charge_e": 0.81}}], "change_in_the_fault's_energy_for_each_percent_of_those_sites_mJ_per_m2": {"about": "It's an estimate for dilute guests spread at random, with no segregation. One part sums the energies on the 5 atomic planes of Pt nearest the fault, and is uncertain by about 0.6, from the reference alone. The other is from the fault's own stress, as each per cent changes the lattice by −0.043%, taken as alike along all axes.", "r2SCAN": -1.6, "its_parts": {"from_the_sites": -0.7, "from_the_lattice": -0.9}}, "relaxation_volume_at_the_reference_from_the_cell's_pressure_r2SCAN_ang3": -2.0, "clean_fault_r2SCAN": {"energy_mJ_per_m2": 163, "expansion_along_the_normal_ang": 0.04, "volume_for_each_site_ang3": 15.34}, "perfect_crystal_r2SCAN": {"space_group": "Fm-3m (225)", "unstrained_cell_to_which_the_indices_refer": {"a_ang": 3.942, "b_ang": 3.942, "c_ang": 3.942, "alpha": 90.0, "beta": 90.0, "gamma": 90.0}, "bulk_modulus_at_fixed_shape_and_sites_GPa": 271}, "structures_r2SCAN": {"about": "The atoms are those nearest the guest, in Å from it, with z along the fault's normal.", "cell_ang": [[8.361, -4.827, 0.0], [0.0, 9.655, 0.0], [0.0, 0.0, 36.49]], "at_a_height_of_0.0_ang": ["Zn 0.000 0.000 0.000", "Pt -1.377 0.795 -2.252", "Pt 1.369 2.392 0.000", "Pt -1.377 0.795 2.252", "Pt 0.000 -1.590 -2.252", "Pt 2.756 -0.011 0.000", "Pt 0.000 -1.590 2.252", "Pt 1.377 0.795 -2.252", "Pt 1.377 0.795 2.252", "Pt -1.387 -2.381 0.000", "Pt 1.387 -2.381 0.000", "Pt -2.756 -0.011 0.000", "Pt -1.369 2.392 0.000", "Pt -2.805 -1.620 -2.294", "Pt -2.805 -1.620 2.294", "Pt 2.805 -1.620 -2.294", "Pt 2.805 -1.620 2.294", "Pt 0.000 3.239 -2.294", "Pt 0.000 3.239 2.294", "Pt 4.167 2.406 0.000", "Pt 0.000 -4.812 0.000", "Pt -4.167 2.406 0.000", "Pt -1.393 -0.804 -4.537", "Pt -1.393 -0.804 4.537", "Pt 0.000 1.608 -4.537", "Pt 0.000 1.608 4.537", "Pt 1.393 -0.804 -4.537", "Pt 1.393 -0.804 4.537", "Pt 4.166 0.792 -2.296", "Pt 4.166 0.792 2.296"], "at_the_reference": ["Zn 0.000 0.000 0.000", "Pt 1.375 0.794 -2.239", "Pt -1.375 -0.794 2.239", "Pt 1.375 -0.794 2.239", "Pt 0.000 -1.588 -2.239", "Pt 0.000 1.588 2.239", "Pt -1.375 0.794 -2.239", "Pt 1.378 2.386 0.000", "Pt 2.755 0.000 0.000", "Pt -1.378 -2.386 0.000", "Pt 1.378 -2.386 0.000", "Pt -2.755 0.000 0.000", "Pt -1.378 2.386 0.000", "Pt 2.803 1.618 2.269", "Pt -2.803 -1.618 -2.269", "Pt 0.000 -3.236 2.269", "Pt 2.803 -1.618 -2.269", "Pt -2.803 1.618 2.269", "Pt 0.000 3.236 -2.269", "Pt 1.393 0.804 4.522", "Pt -1.393 -0.804 -4.522", "Pt 0.000 -1.609 4.522", "Pt 1.393 -0.804 -4.522", "Pt -1.393 0.804 4.522", "Pt 0.000 1.609 -4.522", "Pt -4.165 -0.791 2.267", "Pt 2.768 3.211 -2.267", "Pt -2.768 -3.211 2.267", "Pt 4.165 0.791 -2.267", "Pt -1.397 -4.002 -2.267"]}, "run_times": ["r²SCAN relaxation of the perfect crystal, in the DFT code (1 atoms): 16 s on 8 vCPUs (AMD EPYC).", "r²SCAN relaxation of a fault, with single points of it and of the perfect crystal, in the DFT code, in which at least one calculation stopped for want of memory (16 atoms): 1,510 s on 16 vCPUs (Intel Xeon).", "a search of a guest's sites and forms on the learned potential PET-MAD (192 atoms): 68 s on 16 vCPUs (Intel Xeon).", "r²SCAN runs of the wide cell without a guest, in the DFT code (192 atoms): 204 s on 16 vCPUs (AMD EPYC 9755).", "r²SCAN runs of the wide cell without a guest, in the DFT code (192 atoms): 38 s on one H100.", "r²SCAN relaxation and single point of a guest at one site, in the DFT code, 5 runs (192 atoms): 1,848 to 3,441 s each on 32 vCPUs (AMD EPYC, AMD EPYC 9755).", "PBEsol search for the perfect crystal's volume, in the DFT code (1 atoms): 5 s on 8 vCPUs (AMD EPYC).", "PBEsol single points on r²SCAN's structures, in the DFT code, 4 runs (192 atoms): 721 to 2,670 s each on 16 vCPUs (AMD EPYC, Intel Xeon).", "RPBE search for the perfect crystal's volume, in the DFT code (1 atoms): 5 s on 8 vCPUs (AMD EPYC).", "RPBE single points on r²SCAN's structures, in the DFT code, 4 runs (192 atoms): 1,017 to 2,531 s each on 16 vCPUs (Intel Xeon)."]}